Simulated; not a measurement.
{"formula": "CdS", "space_group": "P6_3mc", "property": "the gap in a hybrid whose exact exchange follows the crystal's screening at every distance", "method": {"name": "a range-separated dielectric-dependent hybrid, starting from the crystal as relaxed in r²SCAN+rVV10", "program": "dft", "run_in": "DD-RSH-CAM with spin–orbit coupling", "in_general": "DD-RSH-CAM (Chen et al., 2018, Phys. Rev. Materials 2, 073803) has full exact exchange at short range, and at long range a share 1/ε∞, by r²SCAN. Elements beyond Ni bring spin–orbit coupling, except beside some lanthanides. Zero-point motion is omitted. On 37 semiconductors without O or Cu, at measured cells, its mean error was 0.16 eV, and plain HSE06's 0.22. Many oxides' gaps are 0.5 to 1 eV too wide. The DFT code gives the permittivity, the screening and the levels. Our own scripts fit the range, and find the band edges, taking levels between the k-mesh's points from a like hybrid of shorter range."}, "structure": {"cell": {"a": 4.146, "c": 6.731}, "sites": [["Cd", "2b", "1/3", "2/3", 0], ["S", "2b", "1/3", "2/3", 0.3773]], "relaxed_in": "r²SCAN+rVV10", "starting_structure": "a measured one from the Crystallography Open Database"}, "values": {"band_gap_by_DD-RSH-CAM_in_eV": 2.8, "excess_of_the_least_direct_gap_over_the_band_gap_by_DD-RSH-CAM_in_eV": 0, "electronic_permittivity_by_r²SCAN": 5.39, "inverse_range_of_the_screening_in_Å⁻¹": 1.23}, "notes_on_the_results": {"notes": ["The DFT code calculated the crystal as relaxed in r²SCAN+rVV10, with no atom moved, and made its orbitals self-consistent in the dielectric-dependent hybrid DD-RSH-CAM. Here its share of exact exchange falls from 100% at short range to 18.6% at long range, and the rest is PBE's. The share is half way down when two electrons are 0.39 Å apart.", "The share at long range is the inverse of the electronic permittivity, which by perturbation theory in r²SCAN is 5.39, the mean of the principal values 5.37, 5.37 and 5.43.", "The inverse range, μ = 1.23 Å⁻¹, is fitted to the screening, as calculated at 390 wavevectors in the random-phase approximation on r²SCAN's bands.", "Band gap in DD-RSH-CAM, with spin–orbit coupling: 2.80 eV, direct, at Γ. Without the coupling the band gap is 2.83 eV."]}, "run_times": {"this_calculation": ["r²SCAN DFPT permittivity and Born charges with their ground state (4 atoms, 196 k-points, 600-point k-mesh for the field's response in a reduced basis): 86 s on 4 vCPUs (Intel Xeon).", "RPA@r²SCAN dielectric matrix at one q-point with its ground state (4 atoms, 2×2×2 k-mesh, 899 empty bands, 150 eV screening cutoff): 20 s on 16 vCPUs (Intel Xeon).", "DD-RSH-CAM single point (4 atoms, 144 k-points): 11 s on 16 vCPUs (Intel Xeon).", "r²SCAN+SOC single point with band energies (4 atoms, 75 k-points, with a search for the band edges over many further k-points): 17 s on 4 vCPUs (AMD EPYC 9R45).", "DD-RSH-CAM+SOC single point (4 atoms, 144 k-points): 2.5 min on 16 vCPUs (Intel Xeon).", "Together these used 55 vCPU-minutes."]}}